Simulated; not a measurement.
{"formula": "Ca6RhAg2", "space_group": "P-62m", "property": "relaxed structure and formation energy", "method": {"name": "r²SCAN", "program": "dft", "known_error": "On alloys and other crystals with few anions or none in our tests, it missed measured formation enthalpies by 0.05 eV per atom and volumes by 1.5% on average. Its competing phases and elements may have used any of our builds. Put on one zero, their energies agreed within 0.13 meV per atom in nine of ten, but about one magnetic run in fifty ended in another state."}, "notes": ["A learned potential took the relaxation's first steps, and DFT finished it. No distortion of lower symmetry was looked for, except any that an order of spins or orbitals brings, so the crystal may be unstable against one.", "The hull is built from a list of measured and predicted phases of these elements, in the same method. Most of those were relaxed by a learned potential and then loosely by DFT, which in a few left the potential's cell as it was.", "In our tests the cohesive energies of 22 transition metals missed by 0.4 eV per atom on average, and a compound carries its elements' errors in proportion.", "The states at the Fermi level are averaged over about 0.1 eV.", "A label such as Ca1 counts that element's sites, in the structure's order.", "The formation energy is relative to fcc Ca, fcc Rh and fcc Ag.", "Our list of phases has no other structure of this formula, so none was compared."], "values": {"formation_energy_eV_per_atom": -0.287, "energy_above_hull_meV_per_atom": 0, "cohesive_energy_eV_per_atom": 2.92, "band_gap_eV": 0.0, "states_at_fermi_level_per_eV_per_atom": 0.45, "unenhanced_sommerfeld_coefficient_mJ_per_K2_per_mol_of_atoms": 1.05, "density_g_per_cm3": 3.63, "volume_Å3_per_atom": 28.41, "magnetic_order": "none", "dimensions_of_bonding": 3, "is_polar": false, "nearest_neighbours_Å": {"Ca–Rh": 2.95, "Ca–Ag": 3.19}, "neighbours": {"Ca1": "4 Ag at 3.32 Å, 1 Rh at 3.32 Å and 6 Ca (4 at 3.62 and 2 at 3.64 Å)", "Ca2": "2 Rh at 2.95 Å, 2 Ag at 3.19 Å and 8 Ca (2 at 3.47, 4 at 3.62 and 2 at 3.64 Å)", "Rh": "9 Ca (6 at 2.95 and 3 at 3.32 Å) [tricapped trigonal prism]", "Ag": "9 Ca (3 at 3.19 and 6 at 3.32 Å)"}, "lowest_mixture_of_other_formulas": [{"formula": "Ca5Ag3", "space_group": "I4/mcm", "share_of_atoms": 0.444, "formation_energy_eV_per_atom": -0.257, "structure_is_from": "the Materials Project"}, {"formula": "Ca4RhAg", "space_group": "C2/c", "share_of_atoms": 0.333, "formation_energy_eV_per_atom": -0.309, "structure_is_from": "Alexandria"}, {"formula": "Ca3Rh", "space_group": "Pnma", "share_of_atoms": 0.222, "formation_energy_eV_per_atom": -0.305, "structure_is_by_analogy": true}], "energy_above_that_mixture_meV_per_atom": -2}, "structure": {"cell": {"a": 8.253, "c": 4.335}, "sites": [["Ca", "3f", 0.4025, 0, 0], ["Ca", "3g", 0.7576, 0, 0.5], ["Rh", "1a", 0, 0, 0], ["Ag", "2d", "1/3", "2/3", 0.5]], "relaxed_in": "r²SCAN", "before_relaxation": {"source": "a guess, made by putting other elements into another crystal's structure, and relaxing or resizing it with learned potentials", "space_group": "P-62m", "cell": {"a": 8.227, "c": 4.347}, "sites": [["Ca", "3f", 0.4036, 0, 0], ["Ca", "3g", 0.7574, 0, 0.5], ["Rh", "1a", 0, 0, 0], ["Ag", "2d", "1/3", "2/3", 0.5]]}}, "notes_on_the_results": {"notes": ["The relaxed crystal is itself among the listed phases, one built by analogy with a form of Ca₆RhTl₂.", "No lower state came from starting with parallel or opposed spins."]}, "run_times": {"relaxation_and_ground_state": ["The learned potential PET-MAD, first guess at the structure, which DFT may not use (9 atoms): 18 s on 4 vCPUs (Intel Xeon).", "r²SCAN single point, 9 runs (9 atoms): from 13 s (200 k-points, light settings) to 45 s (200 k-points, spin-polarised, light settings) on 4 vCPUs (AMD EPYC), summing to 3.6 min.", "r²SCAN single point, 4 runs (18 atoms, spin-polarised, light settings): from 17 s (100 k-points) to 59 s (144 k-points) on 16 vCPUs (AMD EPYC), summing to 2.3 min.", "r²SCAN relaxation (9 atoms, 225 k-points, 5 steps): 10 s on 16 vCPUs (AMD EPYC).", "r²SCAN single point with band energies (9 atoms, 225 k-points, bands at 98 k-points): 14 s on 16 vCPUs (AMD EPYC).", "Together these used 59 vCPU-minutes."]}}